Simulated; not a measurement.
{"material": "amorphous SiO₂/largely crystalline HfO₂ with an oxide layer of 75% W and 25% Yb", "family": "dipole layers between amorphous silica and largely crystalline hafnia", "design": {"dopant": "W", "codopant": "Yb", "share": 25}, "added_cations_1e14_per_cm2": {"W": 5.44, "Yb": 1.81}, "method": "Learned potentials made this structure. NEP89 quenched the two films, and PET-MAD relaxed them, and then, with every mass set to 25 u, melted the middle of the stack at 5000 K, held it at 3200 K for 4.5 ps, cooled it to 1400 K in 9 ps and then to 100 K, and relaxed it. r²SCAN in VASP at 420 eV (PAW, Γ point, dipole correction) then relaxed it for up to 12 steps, towards 0.12 eV/Å. Atoms tagged 0 stayed where the potentials put them, and those tagged 2 moved as one body. A threshold shift is the vacuum step of a blank, which is the same stack with a layer of HfO₂, less this stack's. The learned potential is poor for open 4f shells, so it melted Lu in place of Yb, and only the DFT relaxation tells the two apart. There Yb is trivalent, with its 4f electrons held in the core, so their levels are left out of the gap. Our DFT code has no PAW file of Eu, Gd or Yb with 4f in the core, so VASP calculated these cells. The undoped ones are our DFT code's.", "check_against_measurements": "This method missed its check: for six elements, differences between mean shifts were 0.32 V off, where 0.25 was allowed and predicting no change gives 0.44. That supports a large change's direction, and not its size. The other quantities are unchecked. No measured shift was compared for W. No measured shift was compared for Yb.", "limits": "There is no silicon channel, gate metal or fixed charge, and the layer was put at the interface by hand. The potentials have no explicit long-range electrostatics. PET-MAD's energies favour large dipoles more than r²SCAN's do, so it probably exaggerates differences between layers. The slab's free faces can set its gap. The melt's height is fixed by an assumed volume for each oxide, which the added thickness mostly repeats.", "note": "This is one small glass. Its step scatters from glass to glass by 0.6 to 1.2 V, depending on the layer, so only the mean of many is a prediction. A state's shares are of its weight inside VASP's PAW spheres, and another division would give other shares.", "zero_of_the_shifts": "The blank only adds HfO₂ to HfO₂, which should shift nothing, yet its vacuum step lies 0.26 ± 0.05 V from that of the stack with no layer, for an unknown cause. So the zero of these shifts is unsure by about that much, and those from the blank were mostly more negative than the measured ones. This layer's mean shift is negative from the blank and positive from the stack with no layer, so the calculation doesn't show which way it moves a threshold.", "threshold_shift_of_all_cells_V": {"mean": -0.183, "standard_error": 0.09, "cells": 126, "mean_from_the_stack_with_no_layer": 0.083}, "r2SCAN": {"vacuum_step_hafnia_less_silica_eV": -2.27, "slab_gap_eV": 2.307, "highest_filled_state_shares": {"Si": 0.01, "O": 0.99, "Hf": 0.0, "W": 0.0, "Yb": 0.0}, "lowest_empty_state_shares": {"Si": 0.0, "O": 0.2, "Hf": 0.06, "W": 0.73, "Yb": 0.0}, "threshold_shift_V": 0.796, "largest_force_left_eV_per_angstrom": 0.415, "dopants": {"W": {"effective_coordination_number": 4.77, "oxygen_bond_angstrom": 1.862, "share_of_its_oxygens_on_Si": 0.07, "share_of_its_oxygens_on_Hf": 0.52}, "Yb": {"effective_coordination_number": 4.75, "oxygen_bond_angstrom": 2.159, "share_of_its_oxygens_on_Si": 0.2, "share_of_its_oxygens_on_Hf": 0.5}}, "Si_O_Si_bridges": 46, "oxygens_on_one_Si": 4, "O_O_bonds": 0}, "structure_from_the_learned_potentials": {"cell_angstrom": [10.5, 10.5, 30.0], "elements": "Si Si O O O O O Si O O Si O O O Si O O O Si O O Si Si O O O O Si O O O O Si O Si O Si O Si O O O O O Si O Si Si Si O O Si Si O O O O O O Si O O O O O Si O Si Si O Si O O O O Hf O Hf Hf Hf O O O O O O Hf Hf Hf O O O Hf Hf Hf O O O O O Hf O O O O Hf Hf O O Hf O Hf O O O Hf Hf O O O Hf Hf O O Hf O Hf Hf O Hf O Hf O O O O O O O O O O O O W O O W W O O W Yb O O O W O Yb O O O O O O O O W O O O O O", "tags": "00011101010000001100100100011011000111101101111110000000010110110001011022212212211211211212211211212222111122221212121212111122212211111111222211111111111111111111111111111", "positions_angstrom": [[7.484, 8.54, 6.027], [7.099, 0.85, 6.016], [1.597, 6.34, 5.685], [3.252, 10.3, 12.019], [3.82, 2.492, 12.463], [8.797, 0.588, 11.102], [4.735, 9.194, 8.694], [2.141, 9.134, 11.534], [6.748, 2.186, 5.149], [1.282, 0.882, 9.929], [2.865, 2.581, 6.152], [6.34, 3.605, 7.26], [8.898, 7.745, 6.074], [1.711, 3.65, 5.715], [1.023, 4.974, 6.326], [5.766, 0.5, 6.915], [6.858, 6.651, 11.51], [8.152, 4.478, 11.771], [5.43, 6.338, 5.791], [4.28, 2.982, 5.512], [5.841, 0.912, 11.66], [6.027, 9.98, 8.166], [9.657, 0.68, 7.846], [10.148, 2.941, 11.315], [5.428, 6.012, 7.406], [2.886, 7.628, 7.642], [1.308, 4.886, 7.928], [4.016, 4.134, 12.712], [1.387, 6.35, 10.166], [9.919, 5.189, 6.134], [6.791, 0.221, 9.38], [5.89, 6.753, 15.815], [6.574, 5.019, 8.042], [10.076, 2.051, 8.64], [5.82, 3.424, 5.719], [1.678, 3.285, 9.779], [7.18, 0.192, 10.952], [2.85, 5.061, 11.99], [1.629, 6.106, 11.756], [6.456, 7.503, 5.361], [3.806, 1.494, 10.033], [9.916, 4.658, 9.473], [7.07, 8.876, 7.575], [2.037, 7.644, 12.282], [6.751, 5.047, 11.233], [6.513, 4.805, 9.633], [9.656, 4.146, 12.34], [4.185, 1.145, 11.6], [10.325, 0.124, 10.449], [3.097, 2.569, 7.751], [2.08, 8.963, 5.556], [1.762, 10.338, 6.386], [2.645, 7.499, 6.037], [8.332, 1.097, 7.036], [2.472, 10.2, 7.83], [7.482, 9.965, 5.215], [10.321, 6.966, 8.085], [2.571, 8.766, 10.022], [4.007, 6.961, 5.348], [0.499, 5.783, 8.983], [0.349, 8.231, 16.296], [2.395, 1.121, 5.631], [9.724, 10.052, 9.02], [5.462, 4.461, 12.006], [0.201, 0.15, 6.715], [9.241, 6.435, 6.964], [7.943, 5.784, 7.655], [0.044, 3.173, 9.766], [3.154, 8.936, 8.564], [0.559, 9.647, 11.531], [2.468, 1.972, 9.255], [5.884, 4.93, 5.063], [5.568, 4.168, 22.921], [5.57, 7.668, 22.914], [8.096, 0.674, 23.115], [5.434, 7.631, 20.764], [8.093, 7.672, 23.112], [4.312, 0.668, 24.498], [5.432, 0.574, 20.803], [9.561, 4.17, 24.51], [2.842, 7.665, 23.105], [3.045, 8.194, 15.07], [1.548, 5.946, 21.3], [0.321, 0.681, 22.916], [0.911, 5.223, 18.898], [7.601, 2.73, 17.533], [4.313, 4.166, 24.503], [7.975, 5.852, 19.683], [0.218, 7.551, 20.75], [5.602, 2.42, 24.878], [4.385, 5.31, 17.507], [0.317, 4.168, 22.927], [9.562, 7.671, 24.499], [2.942, 5.935, 18.846], [0.314, 4.393, 20.722], [3.162, 2.414, 24.932], [6.728, 9.424, 21.288], [9.474, 5.993, 21.134], [0.353, 9.423, 24.861], [9.038, 3.991, 19.759], [1.73, 9.419, 23.394], [0.319, 7.667, 22.916], [2.846, 0.671, 23.107], [3.163, 9.416, 24.919], [4.135, 9.353, 21.076], [8.062, 9.458, 19.483], [5.0, 4.079, 20.892], [1.882, 2.404, 17.839], [8.412, 5.926, 24.931], [9.565, 0.672, 24.501], [5.572, 0.678, 22.919], [1.726, 2.418, 23.406], [9.615, 9.3, 20.751], [5.601, 9.419, 24.865], [1.058, 2.516, 21.203], [6.978, 5.92, 23.403], [0.36, 0.619, 20.831], [8.093, 4.171, 23.124], [9.321, 1.159, 19.783], [3.163, 5.921, 24.929], [0.124, 6.476, 17.364], [6.98, 9.423, 23.402], [7.806, 6.526, 13.962], [6.251, 10.049, 16.287], [6.006, 4.056, 17.323], [1.602, 9.32, 21.213], [4.31, 7.665, 24.493], [1.725, 5.915, 23.406], [8.414, 9.422, 24.93], [7.802, 2.394, 19.462], [0.352, 5.923, 24.877], [6.978, 2.422, 23.408], [4.243, 5.947, 20.611], [4.174, 0.297, 19.1], [6.963, 7.729, 19.431], [2.572, 9.544, 17.664], [4.135, 2.183, 20.782], [4.098, 7.927, 19.094], [9.498, 7.22, 18.935], [6.327, 4.1, 19.407], [8.414, 2.421, 24.937], [5.601, 5.92, 24.87], [0.354, 2.418, 24.88], [2.842, 4.167, 23.121], [6.936, 7.911, 12.908], [1.946, 0.576, 19.593], [1.501, 0.087, 15.195], [7.9, 9.875, 15.92], [7.584, 6.244, 15.808], [7.109, 9.191, 11.57], [8.299, 7.821, 16.262], [3.247, 2.143, 18.843], [3.823, 6.218, 15.539], [1.671, 7.816, 19.284], [6.799, 0.562, 19.328], [3.243, 3.948, 19.537], [1.893, 9.147, 16.027], [2.124, 6.357, 16.961], [8.786, 3.138, 15.625], [0.229, 5.434, 12.298], [6.985, 4.3, 15.528], [4.628, 2.498, 17.752], [7.75, 9.102, 14.145], [3.976, 4.594, 14.254], [5.318, 7.881, 13.43], [7.335, 5.627, 17.713], [8.654, 9.869, 17.629], [2.887, 9.332, 19.619], [8.488, 0.986, 15.414], [6.692, 5.93, 21.28], [6.682, 2.36, 21.268], [9.448, 5.323, 16.243], [9.555, 3.591, 13.819]]}, "structure_after_r2SCAN": {"cell_angstrom": [10.5, 10.5, 30.0], "elements": "Si Si O O O O O Si O O Si O O O Si O O O Si O O Si Si O O O O Si O O O O Si O Si O Si O Si O O O O O Si O Si Si Si O O Si Si O O O O O O Si O O O O O Si O Si Si O Si O O O O Hf O Hf Hf Hf O O O O O O Hf Hf Hf O O O Hf Hf Hf O O O O O Hf O O O O Hf Hf O O Hf O Hf O O O Hf Hf O O O Hf Hf O O Hf O Hf Hf O Hf O Hf O O O O O O O O O O O O W O O W W O O W Yb O O O W O Yb O O O O O O O O W O O O O O", "tags": "00011101010000001100100100011011000111101101111110000000010110110001011022212212211211211212211211212222111122221212121212111122212211111111222211111111111111111111111111111", "positions_angstrom": [[7.484, 8.54, 6.027], [7.099, 0.85, 6.016], [1.597, 6.34, 5.685], [3.258, 10.245, 11.999], [3.817, 2.426, 12.417], [8.823, 0.638, 11.087], [4.735, 9.194, 8.694], [2.129, 9.097, 11.525], [6.748, 2.186, 5.149], [1.289, 0.878, 9.928], [2.865, 2.581, 6.152], [6.34, 3.605, 7.26], [8.898, 7.745, 6.074], [1.711, 3.65, 5.715], [1.023, 4.974, 6.326], [5.766, 0.5, 6.915], [6.832, 6.61, 11.493], [8.157, 4.443, 11.759], [5.43, 6.338, 5.791], [4.28, 2.982, 5.512], [5.85, 0.831, 11.656], [6.027, 9.98, 8.166], [9.657, 0.68, 7.846], [10.176, 2.923, 11.311], [5.428, 6.012, 7.406], [2.886, 7.628, 7.642], [1.308, 4.886, 7.928], [4.022, 4.044, 12.694], [1.374, 6.3, 10.194], [9.919, 5.189, 6.134], [6.8, 0.228, 9.369], [5.8, 6.504, 15.723], [6.574, 5.019, 8.042], [10.076, 2.051, 8.64], [5.82, 3.424, 5.719], [1.692, 3.273, 9.778], [7.223, 0.197, 10.926], [2.869, 5.037, 12.037], [1.629, 6.062, 11.776], [6.456, 7.503, 5.361], [3.818, 1.448, 10.01], [9.917, 4.649, 9.474], [7.07, 8.876, 7.575], [2.006, 7.611, 12.284], [6.749, 5.0, 11.222], [6.509, 4.768, 9.631], [9.652, 4.094, 12.338], [4.195, 1.072, 11.57], [10.342, 0.134, 10.442], [3.097, 2.569, 7.751], [2.08, 8.963, 5.556], [1.762, 10.338, 6.386], [2.645, 7.499, 6.037], [8.332, 1.097, 7.036], [2.472, 10.2, 7.83], [7.482, 9.965, 5.215], [10.321, 6.966, 8.085], [2.559, 8.733, 10.015], [4.007, 6.961, 5.348], [0.494, 5.778, 8.983], [0.271, 8.065, 16.114], [2.395, 1.121, 5.631], [9.725, 10.053, 9.023], [5.468, 4.412, 12.015], [0.201, 0.15, 6.715], [9.241, 6.435, 6.964], [7.943, 5.784, 7.655], [0.058, 3.168, 9.758], [3.154, 8.936, 8.564], [0.557, 9.629, 11.517], [2.48, 1.958, 9.247], [5.884, 4.93, 5.063], [5.369, 3.894, 22.8], [5.371, 7.395, 22.794], [7.896, 0.401, 22.994], [5.255, 7.348, 20.659], [7.893, 7.399, 22.991], [4.112, 0.394, 24.378], [5.284, 0.319, 20.691], [9.362, 3.897, 24.389], [2.642, 7.391, 22.984], [3.032, 7.944, 14.973], [1.37, 5.685, 21.194], [0.122, 0.407, 22.796], [0.724, 5.018, 18.815], [7.464, 2.481, 17.429], [4.114, 3.892, 24.383], [7.82, 5.586, 19.59], [0.05, 7.287, 20.645], [5.402, 2.146, 24.757], [4.248, 5.044, 17.47], [0.118, 3.895, 22.806], [9.362, 7.398, 24.378], [2.772, 5.665, 18.768], [0.142, 4.134, 20.6], [2.963, 2.14, 24.812], [6.543, 9.158, 21.191], [9.31, 5.719, 21.034], [0.154, 9.149, 24.74], [8.87, 3.715, 19.678], [1.53, 9.145, 23.273], [0.12, 7.393, 22.796], [2.646, 0.398, 22.987], [2.963, 9.142, 24.798], [3.977, 9.098, 20.96], [7.922, 9.177, 19.425], [4.852, 3.82, 20.776], [1.776, 2.14, 17.652], [8.212, 5.653, 24.811], [9.366, 0.399, 24.381], [5.373, 0.405, 22.798], [1.526, 2.145, 23.286], [9.457, 9.037, 20.696], [5.402, 9.146, 24.745], [0.885, 2.251, 21.099], [6.778, 5.647, 23.283], [0.192, 0.36, 20.723], [7.894, 3.898, 23.003], [9.149, 0.918, 19.738], [2.964, 5.648, 24.809], [-0.026, 6.363, 17.286], [6.781, 9.149, 23.281], [7.775, 6.36, 13.916], [6.464, 9.934, 16.045], [5.893, 3.822, 17.213], [1.442, 9.056, 21.104], [4.111, 7.392, 24.373], [1.526, 5.642, 23.285], [8.215, 9.148, 24.809], [7.634, 2.128, 19.353], [0.153, 5.649, 24.757], [6.778, 2.149, 23.288], [4.078, 5.662, 20.517], [4.045, 0.058, 19.004], [6.805, 7.463, 19.373], [2.492, 9.308, 17.543], [3.996, 1.932, 20.68], [3.922, 7.622, 19.009], [9.327, 6.992, 18.886], [6.172, 3.809, 19.291], [8.214, 2.147, 24.817], [5.402, 5.646, 24.75], [0.154, 2.144, 24.76], [2.643, 3.894, 23.0], [7.106, 7.902, 12.841], [1.761, 0.314, 19.462], [1.553, -0.099, 15.012], [8.138, 9.646, 15.871], [7.507, 6.002, 15.712], [7.279, 9.171, 11.501], [8.285, 7.534, 16.296], [3.107, 1.886, 18.72], [3.717, 5.987, 15.555], [1.458, 7.587, 19.143], [6.67, 0.284, 19.233], [3.04, 3.677, 19.455], [1.855, 8.945, 15.869], [1.969, 6.128, 16.9], [8.812, 2.951, 15.611], [0.235, 5.379, 12.35], [6.966, 4.078, 15.455], [4.506, 2.274, 17.65], [8.164, 8.901, 14.078], [3.992, 4.375, 14.269], [5.529, 8.123, 13.45], [7.202, 5.369, 17.647], [8.692, 9.589, 17.664], [2.723, 9.066, 19.504], [8.843, 0.752, 15.469], [6.507, 5.634, 21.168], [6.52, 2.094, 21.162], [9.391, 5.089, 16.236], [9.515, 3.484, 13.8]]}, "run_times": ["melt and quench of 2 cells with the learned potential PET-MAD, 64 runs (173 atoms): 2,274 to 6,916 s each on 4 vCPUs (AMD EPYC, Intel Xeon).", "r²SCAN relaxation in VASP, 128 runs (173 atoms): 1,358 to 14,206 s each on 16 vCPUs (AMD EPYC, Intel Xeon).", "HSE06 single point in VASP, 4 runs (173 atoms): 2,264 to 3,886 s each on 16 vCPUs (AMD EPYC, Intel Xeon)."]}